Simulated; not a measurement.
{"formula": "LiCo(SO4)(OH)", "space_group": "P2_1/c", "property": "magnetic ordering temperature, exchange couplings and magnons", "method": {"name": "r²SCAN+U (U = 2.3 eV on Co) fit to collinear orders' energies, with a classical Monte Carlo", "program": "The DFT code and UppASD 6.0.2", "known_error": "On oxides and fluorides with a U it was mostly too low, and came within a quarter of the measured ordering temperature for 7 of 9 in our first test but only 1 of 11 in a second, where it gave 0.1 to 2 times the measured one, and it was far too high for a ferromagnetic iodide."}, "notes": ["These values belong to the calculated collinear order, which may well not be the real one, and another order would have others.", "The couplings are from the energies of collinear orders, with the relaxed crystal held. 16 runs were made, in cells of up to 72 atoms. The k-meshes have 16 to 36 points.", "The Curie–Weiss temperature is much rougher than an ordering temperature, and can have the wrong sign where couplings compete.", "A coupling's neighbours are the number of such pairs that an atom of its first site has, on average.", "With the same couplings, quantum spins S would have mean-field and Curie–Weiss temperatures (S + 1)/S times as large as these classical ones.", "With a U the couplings and magnons may still be too strong. Classical spins order too low, which can hide that in the temperature.", "The remaining notes are on the crystal's structure and ground state.", "In our tests on oxides, the gap in r²SCAN with a U missed measured ones by 0.5 eV on average, and was about as often too wide as too narrow.", "r²SCAN+U can choose the wrong magnetic order, or give one to a crystal that really has none."], "caution": "Some of these results are doubtful; see the notes after them.", "structure": {"cell": {"a": 9.639, "b": 5.414, "c": 7.329, "beta": 110.01}, "sites": [["Li", "4e", 0.0814, 0.0649, 0.3184], ["Co", "4e", 0.4448, 0.2355, 0.377], ["H", "4e", 0.3328, 0.4984, 0.0974], ["S", "4e", 0.2102, 0.5608, 0.5128], ["O", "4e", 0.0942, 0.0815, 0.866], ["O", "4e", 0.1617, 0.6828, 0.0168], ["O", "4e", 0.2404, 0.0551, 0.206], ["O", "4e", 0.349, 0.556, 0.4639], ["O", "4e", 0.4323, 0.0681, 0.6305]], "relaxed_in": "r²SCAN+U (U = 2.3 eV on Co)", "starting_structure": "a measured one from the Crystallography Open Database"}, "values": {"neel_temperature_K": 36, "mean_field_temperature_K": 84, "curie_weiss_temperature_K": -52, "model_keeps_the_order": true, "magnon_bandwidth_meV": 17, "fastest_magnon_speed_km_per_s": 5.7, "mean_spins_with_what_they_induce_μB": {"Co": 3.0}, "chief_couplings": [{"pair": "Co–Co", "distance_Å": 3.09, "neighbours": 1, "spins": "parallel", "J_meV": 4.18}, {"pair": "Co–Co", "distance_Å": 3.36, "neighbours": 1, "spins": "parallel", "J_meV": 0.06}, {"pair": "Co–Co", "distance_Å": 3.64, "neighbours": 2, "spins": "opposed", "J_meV": -3.31}, {"pair": "Co–Co", "distance_Å": 3.67, "neighbours": 2, "spins": "opposed", "J_meV": -5.46}, {"pair": "Co–Co", "distance_Å": 5.41, "neighbours": 2, "spins": "parallel", "J_meV": -0.07}, {"pair": "Co–Co", "distance_Å": 5.86, "neighbours": 2, "spins": "opposed", "J_meV": -0.01}, {"pair": "Co–Co", "distance_Å": 6.41, "neighbours": 2, "spins": "opposed", "J_meV": -0.03}]}, "ground_state": {"method": "r²SCAN+U", "program": "dft", "energy_above_hull_meV_per_atom": 0, "magnetic_order": "antiferromagnetic"}, "notes_on_the_results": {"notes": ["They are fitted to E = −Σ J e·e over pairs of unit vectors, so a positive J favours parallel spins. There are 8 couplings, out to 8.6 Å, which take in those of longer bonds. Of the couplings, 1 is too small to tell from none, and taken as none. The fit has no separate term for 4 bonds within that reach. The fit misses the energies by 0.00 meV per spin, where those energies span 18 meV per spin.", "All of one atom's couplings add up to: Co +21.7 meV. In such a sum each counts as positive where it favours this order. In the model, parallel spins lie 18 meV per spin above this order, with the structure held.", "In the model this order is stable against every small turn, so no spiral, canting or other order lies lower.", "In one direction its order has next to no stiffness, since its layers or chains are hardly coupled or since couplings cancel, and a lone layer or chain of such spins never quite orders. So the Monte Carlo's figure is only an estimate: the temperature at which the order spreads across the finite sample that was simulated, or across one of its layers. Whether and where the real crystal orders would depend on its anisotropy and on quantum fluctuations, which are left out.", "The magnons are from linear spin-wave theory without anisotropy. The long waves' speed in the slowest direction couldn't be settled."]}, "run_times": {"this_property": ["r²SCAN+U single point, 16 runs (spin-polarised): from 18 s (36 atoms, 36 k-points) to 67 s (72 atoms, 18 k-points) on 16 vCPUs (AMD EPYC), summing to 10 min.", "UppASD, classical Heisenberg Monte Carlo temperature scan with the model's ground state and spin waves (4 spins and 24 couplings per cell, supercells of some thousands of spins): 37 s on 16 vCPUs (AMD EPYC).", "Together these used 2.8 vCPU-hours."]}}